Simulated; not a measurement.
{"formula": "ReSe2Cl12", "space_group": "Fdd2", "property": "band gap", "method": {"name": "HSE06, without phonons or spin–orbit coupling", "program": "dft", "known_error": "In our one test on a magnet of a 4d or 5d metal HSE06's gap was about 2 eV wider than the measured one, and in 44 magnetic insulators of 3d metals it missed by 0.7 eV on average."}, "notes": ["Excitations within a partly filled d shell can absorb light far below this gap.", "Spin–orbit coupling, which is left out, may change this gap.", "Coordinates of k are in the reciprocal axes of the conventional cell.", "The remaining notes are on the crystal's structure and ground state.", "The magnetic orders were compared without spin–orbit coupling, which is strong on Re, and can change which is lowest.", "r²SCAN+rVV10 can choose the wrong magnetic order, or give one to a crystal that really has none."], "caution": "The crystal's structure or ground state is in some doubt; see the notes after the results.", "structure": {"cell": {"a": 11.461, "b": 12.486, "c": 21.237}, "sites": [["Re", "8a", 0, 0, 0], ["Se", "16b", 0.0083, 0.2211, 0.5831], ["Cl", "16b", 0.1152, 0.1655, 0.5043], ["Cl", "16b", 0.1184, 0.1545, 0.9995], ["Cl", "16b", 0.1216, 0.1609, 0.6587], ["Cl", "16b", 0.1184, 0.4236, 0.5795], ["Cl", "16b", 0.1211, 0.4065, 0.0796], ["Cl", "16b", 0.1203, 0.4195, 0.4237]], "relaxed_in": "r²SCAN+rVV10", "starting_structure": "a measured one from the Crystallography Open Database"}, "values": {"band_gap_eV": 2.57, "gap_type": "indirect", "valence_top_at": "zone-boundary point k = (0.5, 0.5, 0.5)", "conduction_bottom_at": "zone-boundary point k = (0, 0, 1)", "least_direct_gap_eV": 2.62, "least_direct_gap_at": "zone-boundary point k = (0.5, 0.5, 0.5)", "band_gap_with_spin_orbit_eV": null}, "ground_state": {"method": "r²SCAN+rVV10", "program": "dft", "energy_above_hull_meV_per_atom": 0, "band_gap_eV": 1.57, "band_gap_with_spin_orbit_eV": 1.4, "magnetic_order": "antiferromagnetic"}, "notes_on_the_results": {"notes": ["HSE06 with spin–orbit coupling isn't set up here for magnets. The change that the coupling makes in r²SCAN+rVV10 would leave a gap of 2.40 eV, but what it does to this partly filled shell there needn't hold in HSE06.", "The remaining notes are on the crystal's structure and ground state.", "The ground state's band edges weren't searched for again with spin–orbit coupling, so its gap with that may be too wide."]}, "run_times": {"this_property": ["HSE06 single point with band energies (30 atoms, 9 k-points, bands at 5 k-points, spin-polarised): 1.9 min on 16 vCPUs (AMD EPYC)."]}}